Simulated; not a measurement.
{"formula": "Tl4AcNp3O12", "space_group": "C2/m", "property": "Bader charges", "method": {"name": "r²SCAN+U (U = 1 eV on Np), with Bader's analysis of the density", "program": "our DFT code", "known_error": "In our tests on over 100 crystals, our DFT code's and VASP's mean charges of an element differed by 0.01 e in the median, and by about 0.3 e at most, in perchlorates, where our DFT code's match a calculation with all the electrons."}, "notes": ["Sites are numbered by element in the order of the structure's list, and are given only where an element's atoms differ by 0.05 e or more.", "A Bader charge is not an oxidation state: in a salt it's usually smaller, and in an alloy it also counts how the atoms share the space.", "Our own script averages the atoms' charges, and gives any maximum of the density on a bond between two like atoms of a non-metal or metalloid to those atoms.", "The values leave out spin–orbit coupling.", "The remaining notes are on the crystal's structure and ground state.", "The ground state's moments on neptunium are the spins alone, without the orbital moments that spin–orbit coupling brings. The real moments on neptunium, and their order, may be quite different, or they may vanish.", "With spin–orbit coupling a gap in r²SCAN+U is usually too narrow, so it needn't be nearer the real one than the gap without.", "r²SCAN+U can choose the wrong magnetic order, or give one to a crystal that really has none.", "With a U, an order of the f orbitals can distort a crystal far more than it really does."], "caution": "The crystal's structure or ground state is in some doubt; see the notes after the results.", "structure": {"cell": {"a": 8.773, "b": 12.455, "c": 7.609, "beta": 125.07}, "sites": [["Tl", "2a", 0, 0, 0], ["Tl", "2b", 0, 0.5, 0], ["Tl", "4f", 0.25, 0.25, 0.5], ["Ac", "2c", 0, 0, 0.5], ["Np", "2d", 0, 0.5, 0.5], ["Np", "4e", 0.25, 0.25, 0], ["O", "4g", 0, 0.2478, 0], ["O", "4i", 0.2755, 0, 0.4925], ["O", "8j", 0.129, 0.3692, 0.7618], ["O", "8j", 0.1407, 0.1382, 0.7762]], "relaxed_in": "r²SCAN+U (U = 1 eV on Np)", "starting_structure": "a calculated one from the Alexandria database"}, "values": {"mean_charges_e": {"Tl": 0.76, "Ac": 2.33, "Np": 2.8, "O": -1.15}, "charges_of_unlike_sites_e": {"Np1": 2.71, "Np2": 2.84}, "mean_basin_volumes_Å3": {"Tl": 26.4, "Ac": 20.6, "Np": 14.4, "O": 14.3}}, "ground_state": {"method": "r²SCAN+U", "program": "our DFT code", "energy_above_hull_meV_per_atom": 36, "magnetic_order": "antiferromagnetic"}, "notes_on_the_results": {"notes": ["The remaining notes are on the crystal's structure and ground state.", "The crystal's structure is within 0.1 Å of space group I4/mmm.", "The crystal's relaxation began in space group Im-3m with 20 atoms in the primitive cell, and didn't keep that symmetry.", "The ground state's band edges weren't searched for again with spin–orbit coupling, so its gap with that may be too wide."]}, "run_times": {"this_property": ["Our DFT code, r²SCAN+U single point with Bader charges (40 atoms, 54 k-points, spin-polarised): 3.0 min on 16 vCPUs (Intel Xeon)."]}}